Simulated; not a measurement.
{"material": "amorphous Si₈₆Ge₁₄ oxide", "family": "silicate glasses and oxynitrides", "design": {"base": "Si", "second": "Ge", "second_percent": 14, "third": null, "third_percent": 0, "fourth": null, "fourth_percent": 0, "nitrogen": 0}, "nominal_atomic_percent": {"Ge": 4.67, "O": 66.67, "Si": 28.67}, "method": "One cell of this glass, which learned potentials quenched from the melt and DFT then relaxed. One cell's values scatter about the glass's. Springs kept the hot anions from pairing. So fast a quench leaves more disorder than a real glass has, and the composition may really crystallise or unmix. VASP then calculated the cells in r²SCAN+rVV10 at one k-point, without spin. A cell counts as relaxed if no force is over 0.15 eV/Å. A learned potential proposes how the ions follow a strain or a field, and directions in which it slides are pinned. That can leave one cell's modulus a fifth too high. The moduli are Voigt's averages, an upper bound. Neighbours are counted within 1.32 times the cation's usual distance to its three nearest anions, and their means are over the cations. The mean bond length averages each kind of bond's median. The formation energy is from the elements' crystals and molecules, whose runs had their own cutoff and k-meshes, with no correction. The electrons' responses are plain r²SCAN's. The spectrum is of independent electrons on a finer mesh, with the empty bands raised by HSE06's shift. Tauc's line is fitted where α is 30,000 to 100,000 per cm, and no gap is given where it ends well below the cells' lowest transitions. The index is at 633 nm, from ε∞ in a finite field, with that spectrum's dispersion.", "check_against_measurements": {"summary": "Against measurements on dense films and bulk glasses of oxides and oxynitrides, this method's mean error, and its root-mean-square error in a change, were: density 1% low and 5% (45 cases); Young's modulus 18% low and 21% (29 cases); index 1% high and 3% (34 cases); dielectric constant κ 3% low and 37% (76 cases); Tauc gap 13% low and 23% (31 cases, and 1 with no value). Over amorphous materials of all sorts, they were 1% high and 2% for 50 bond lengths, and 1% high and 13% for 53 coordination numbers. No formation energy or thermal conductivity was compared.", "properties": {"density": {"bar": "met", "least_change_taken_as_resolved": "12%"}, "Young's modulus": {"bar": "missed, with an error in a change of 21% (23% among films), against a bar of 11% and 64% for predicting no change", "least_change_taken_as_resolved": "26%"}, "refractive index": {"bar": "missed, with an error in a change of 4.1% among films, against a bar of 3.5% and 19% for predicting no change", "least_change_taken_as_resolved": "7%"}, "dielectric constant κ": {"bar": "missed, with an error in a change of 37% (45% among films), against a bar of 15% and 90% for predicting no change", "least_change_taken_as_resolved": "57%"}, "Tauc gap": {"bar": "missed, with an error in a change of 23%, against a bar of 9% and 39% for predicting no change", "least_change_taken_as_resolved": "26%"}, "mean bond length": {"bar": "missed, with an error in a change of 2.7% among films, against a bar of 2% and 22% for predicting no change", "least_change_taken_as_resolved": "4%"}, "mean coordination number": {"bar": "missed, with an error in a change of 13% (15% among films), against a bar of 10% and 69% for predicting no change", "least_change_taken_as_resolved": "17%"}}}, "atoms_in_the_cell": {"Ge": 5, "O": 68, "Si": 29}, "density_g_per_cm3": 2.407, "youngs_modulus_gpa": 64.852, "mean_coordination": 4.0, "mean_bond_length_angstrom": 1.639, "formation_energy_ev_per_atom": -2.787, "static_dielectric_constant": 3.882, "refractive_index": 1.479, "tauc_gap_ev": 5.659, "bulk_modulus_gpa": 39.756, "shear_modulus_gpa": 26.403, "electronic_dielectric_constant": 2.163, "hse06_gap_between_levels_at_gamma_ev": 6.178, "failures": [], "structure_from_the_learned_potential": {"cubic_cell_side_angstrom": 11.627, "positions_angstrom": {"Ge": [[3.724, 10.146, 4.381], [0.238, 1.275, 5.173], [1.292, 0.032, 7.726], [5.559, 0.583, 2.768], [10.366, 2.67, 0.752]], "O": [[6.158, 1.585, 1.424], [0.225, 1.085, 8.618], [8.867, 1.807, 0.976], [3.615, 10.547, 6.075], [6.096, 11.145, 10.658], [6.524, 3.831, 5.499], [2.461, 1.691, 1.458], [3.659, 11.557, 11.415], [0.298, 5.15, 7.239], [10.778, 9.391, 9.41], [10.323, 0.124, 10.523], [1.741, 10.828, 1.462], [1.493, 10.098, 8.531], [0.4, 7.699, 8.044], [9.034, 10.393, 2.12], [0.815, 6.02, 0.491], [6.498, 8.967, 9.229], [7.686, 8.616, 3.509], [10.27, 1.029, 4.567], [7.516, 6.262, 2.179], [10.809, 4.549, 4.941], [6.441, 10.731, 2.502], [10.707, 9.557, 0.301], [11.002, 2.577, 10.733], [10.492, 4.352, 1.231], [4.837, 7.485, 2.333], [1.251, 0.675, 10.949], [6.229, 4.079, 3.023], [8.1, 11.169, 4.409], [4.816, 8.794, 4.519], [7.505, 3.938, 0.852], [5.666, 4.158, 9.411], [5.562, 0.479, 6.794], [1.657, 8.263, 1.516], [4.231, 4.96, 6.144], [1.331, 1.717, 3.877], [4.923, 6.761, 9.131], [7.126, 2.225, 10.675], [0.646, 11.482, 6.099], [11.57, 6.083, 2.968], [11.479, 7.036, 5.483], [4.768, 1.675, 9.767], [3.362, 6.475, 4.186], [2.273, 6.731, 6.536], [3.278, 6.841, 0.165], [7.5, 11.273, 8.409], [11.462, 1.755, 1.761], [9.229, 6.534, 4.163], [1.332, 8.148, 10.468], [6.5, 5.625, 7.277], [0.287, 2.601, 6.312], [5.656, 7.879, 11.507], [6.843, 2.244, 8.159], [4.335, 10.898, 8.787], [4.032, 11.439, 3.208], [8.452, 9.988, 10.562], [1.812, 4.512, 5.208], [1.277, 3.925, 2.195], [7.182, 6.399, 9.761], [5.896, 6.402, 4.723], [2.191, 9.563, 3.802], [5.598, 1.73, 4.093], [2.833, 0.861, 7.522], [5.368, 5.423, 0.906], [11.446, 9.588, 2.806], [8.085, 2.27, 3.991], [8.212, 1.11, 6.357], [9.596, 7.845, 1.923]], "Si": [[6.069, 5.604, 8.829], [6.67, 4.962, 1.747], [6.629, 2.988, 4.137], [4.742, 6.917, 0.825], [10.207, 9.337, 1.803], [2.92, 5.656, 5.511], [4.128, 11.511, 7.273], [1.243, 2.305, 2.358], [2.283, 0.371, 0.516], [8.47, 7.293, 2.952], [10.042, 10.175, 10.598], [6.077, 2.609, 9.521], [0.398, 4.153, 5.953], [4.75, 7.289, 3.932], [8.691, 0.994, 4.824], [0.647, 8.836, 9.149], [0.243, 5.105, 1.708], [5.809, 5.233, 5.878], [1.389, 9.573, 2.4], [7.146, 10.365, 9.701], [7.374, 2.338, 0.624], [7.809, 10.201, 3.152], [10.763, 6.078, 4.373], [6.07, 7.615, 9.969], [11.529, 1.137, 10.196], [0.684, 6.701, 6.854], [4.665, 0.095, 10.166], [7.033, 0.836, 7.411], [1.739, 7.334, 0.204]]}}, "structure_relaxed_by_dft": {"cubic_cell_side_angstrom": 11.605, "positions_angstrom": {"Ge": [[3.703, 10.12, 4.401], [0.24, 1.247, 5.15], [1.311, 0.037, 7.712], [5.529, 0.587, 2.762], [10.345, 2.66, 0.756]], "O": [[6.132, 1.595, 1.415], [0.241, 1.093, 8.597], [8.848, 1.784, 0.965], [3.598, 10.49, 6.104], [6.107, 11.135, 10.652], [6.561, 3.835, 5.476], [2.466, 1.69, 1.45], [3.664, 11.508, 11.425], [0.299, 5.124, 7.225], [10.78, 9.391, 9.384], [10.297, 0.144, 10.495], [1.731, 10.809, 1.49], [1.523, 10.084, 8.522], [0.434, 7.683, 8.033], [8.993, 10.39, 2.1], [0.816, 6.005, 0.491], [6.489, 8.971, 9.194], [7.652, 8.606, 3.492], [10.253, 0.965, 4.543], [7.501, 6.255, 2.163], [10.773, 4.532, 4.923], [6.389, 10.703, 2.456], [10.705, 9.568, 0.307], [11.008, 2.586, 10.725], [10.459, 4.342, 1.249], [4.843, 7.476, 2.329], [1.254, 0.644, 10.927], [6.209, 4.077, 3.0], [8.025, 11.169, 4.376], [4.801, 8.77, 4.524], [7.509, 3.928, 0.844], [5.627, 4.161, 9.407], [5.567, 0.439, 6.779], [1.638, 8.243, 1.534], [4.234, 4.904, 6.104], [1.345, 1.701, 3.87], [4.899, 6.771, 9.116], [7.113, 2.231, 10.639], [0.675, 11.439, 6.081], [11.545, 6.083, 2.965], [11.458, 7.015, 5.483], [4.745, 1.671, 9.772], [3.361, 6.434, 4.159], [2.287, 6.682, 6.517], [3.277, 6.849, 0.166], [7.517, 11.281, 8.405], [11.439, 1.741, 1.767], [9.206, 6.537, 4.153], [1.337, 8.146, 10.462], [6.473, 5.618, 7.275], [0.258, 2.572, 6.292], [5.648, 7.902, 11.484], [6.79, 2.252, 8.126], [4.33, 10.87, 8.795], [4.006, 11.431, 3.246], [8.452, 9.954, 10.541], [1.798, 4.473, 5.185], [1.272, 3.919, 2.196], [7.157, 6.399, 9.752], [5.895, 6.394, 4.72], [2.175, 9.529, 3.82], [5.607, 1.731, 4.09], [2.852, 0.874, 7.509], [5.373, 5.428, 0.868], [11.402, 9.579, 2.823], [8.096, 2.279, 3.949], [8.199, 1.129, 6.328], [9.566, 7.846, 1.903]], "Si": [[6.039, 5.602, 8.825], [6.661, 4.955, 1.724], [6.637, 2.993, 4.112], [4.742, 6.922, 0.818], [10.178, 9.341, 1.799], [2.918, 5.606, 5.481], [4.13, 11.475, 7.276], [1.248, 2.298, 2.355], [2.279, 0.356, 0.528], [8.448, 7.29, 2.939], [10.039, 10.169, 10.575], [6.045, 2.61, 9.501], [0.381, 4.126, 5.939], [4.743, 7.27, 3.926], [8.672, 0.993, 4.792], [0.669, 8.825, 9.132], [0.237, 5.099, 1.711], [5.811, 5.214, 5.864], [1.369, 9.551, 2.421], [7.152, 10.359, 9.685], [7.358, 2.327, 0.613], [7.759, 10.189, 3.121], [10.736, 6.068, 4.369], [6.054, 7.627, 9.944], [11.52, 1.144, 10.176], [0.697, 6.674, 6.847], [4.662, 0.09, 10.172], [7.029, 0.844, 7.388], [1.733, 7.325, 0.216]]}}, "run_times": ["melt and quench on the learned potential PET-MAD-S 1.6 (with VASP's single points, to correct its pressure), 6 runs (99 to 102 atoms): 6,043 to 8,438 s each on 4 vCPUs (AMD EPYC).", "r²SCAN+rVV10 relaxation in VASP, 6 runs (99 to 102 atoms): 420 to 2,054 s each on 16 vCPUs (AMD EPYC, Intel Xeon).", "r²SCAN response to a field in VASP, 4 runs (99 to 102 atoms): 1,317 to 1,893 s each on 16 vCPUs (AMD EPYC).", "r²SCAN+rVV10 force constants in VASP, 4 runs (99 to 102 atoms): 794 to 1,789 s each on 16 vCPUs (AMD EPYC, Intel Xeon).", "r²SCAN+rVV10 elastic constants in VASP, 6 runs (99 to 102 atoms): 1,362 to 2,485 s each on 16 vCPUs (AMD EPYC).", "HSE06 levels in VASP, 4 runs (99 to 102 atoms): 157 to 307 s each on 16 vCPUs (AMD EPYC).", "r²SCAN optical spectrum in VASP, 4 runs (99 to 102 atoms): 490 to 1,256 s each on 16 vCPUs (AMD EPYC).", "r²SCAN response to a field in VASP (again, by damped steps, as the Born charges had missed their sum rule) (99 atoms): 1,747 s on 16 vCPUs (AMD EPYC)."]}